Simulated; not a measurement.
{"step": "TaHCp2* → TaCp2* + H*", "abbreviations": {"Cp": "cyclopentadienyl, C5H5"}, "face": "TaSi₂(10-12)", "about": "Part of a network of reactions for the thermal atomic layer deposition of TaSi2 on itself. The slab was cut from the crystal at rev-vdW-DF2's lattice (a = 4.800, c = 6.586 Å), and is 7.6 Å thick, with its lowest 52% of atoms held and Si outermost. In rev-vdW-DF2 it had the lowest surface energy of 24 endings of 6 low-index faces that aren't polar, each in its smallest cell, at chemical potentials midway between those of the film's equilibria with its two neighbouring solids. In rev-vdW-DF2's tests of this slab with Cl, CO and an adatom, a finer k-mesh than the energies' moved an energy of adsorption by up to 0.009 eV (0.6%), a wider cell (where the site was the same) by 0.01 eV (0.7%), and more held layers by 0.06 eV (3.8%), where the percentages are of those energies' mean size.", "method": "Plane-wave PAW DFT in our DFT code. rev-vdW-DF2 made the structures and vibrations, from starts that learned potentials proposed, and r²SCAN+rVV10, optB88-vdW and RPBE are single points on those structures. optB88-vdW is close kin to rev-vdW-DF2, so their agreement shows little, and RPBE has no dispersion, so it binds large fragments too weakly. A star marks what is adsorbed. Each fragment is alone in its cell on a clean face, where a film that grows is crowded and rough. Energies are electronic, with no zero-point energy unless they say so. The slab is Ta36Si80, with its lowest 60 atoms held, in a cell of 2.04 nm² by 25 Å, with a dipole correction. Its k-mesh is 2×2 shifted for structures and 2×2 shifted for energies, which are extrapolated from a Gaussian smearing of 0.2 eV. Each energy had a search for lower electronic states. rev-vdW-DF2's also tested for a magnet, and the other methods have spin only where it found one. Wavenumbers are with the slab held still, so by the reduced mass the stretch of a bond to one of its atoms is too low, by up to about half where that atom is much the lighter. Reactants and products are each at their lowest found, and apart, from runs that aren't among those timed here. Atoms count as bonded within 1.22 times the sum of their covalent radii plus 0.1 Å, and hollows of different stacking aren't told apart.", "search": "The learned potential PET-MAD began 18 scans and 40 guesses with the bonds half made, and refined the lowest, which it also tried at 24 other places. Another learned potential climbed from 32 copies of the lowest tops. A second search began from a low pose of TaHCp2* that DFT had relaxed, and DFT also tried pulling that apart. DFT tried 1 of the lowest paths, and a lower one may exist. Moves between sites and conformers are taken to be faster than the step. One calculator jumped between all these structures, which is the likely cause of any warning on its trajectory's energy.", "known_errors": ["Against 15 barriers of small molecules on Ru, Rh, Ir and NiAl, derived from measurements (three are those of functionals that match molecular beams, one of them RPBE), the mean absolute error was 0.41 eV (46% of the mean size) in rev-vdW-DF2, 0.50 (55%) in r²SCAN+rVV10, 0.35 (39%) in optB88-vdW and 0.16 (18%) in RPBE. On average rev-vdW-DF2 put the 7 from the gas 0.56 eV (77%) too low, the 5 splittings on the surface 0.29 eV (31%) too low and the 3 recombinations 0.28 eV (22%) too high. In rev-vdW-DF2, 29 differences between them of over 0.2 eV (0.87 on average) were 58% off, and 86% had the right sign. So rev-vdW-DF2 missed our pass mark (0.2 eV and 25%, with differences under 50% off and 85% right in sign). RPBE met it. Trends between faces are barely tested. No measured case had a halogen, a precursor or a large ligand, or was on Mo or a silicide.", "In all 26 whole reactions that were checked against tabulated enthalpies (of metal halides, carbonyls and RuO₄), all four methods put the way from the gaseous precursor to the film too far uphill, by a mean 1.6 to 1.9 eV a molecule (47% to 57% of the mean size). Their spread doesn't show this error, and how it's shared among the steps is unknown.", "A random 162 steps were searched again on PET-MAD alone, about three times as hard and from another seed. In rev-vdW-DF2 its top was over 0.1 eV lower (about 14% of a typical barrier) in 24, and that much higher in 11. Only 10 of the lower ones were converged saddles that lead to the products, and those were at most 0.5 eV lower.", "As a test of the program alone, VASP made r²SCAN+rVV10 single points on the same structures for 1099 steps of smaller fragments without spin. Its barriers differed from our DFT code's by a mean 0.004 eV (0.6% of their mean size), and by at most 0.03."], "outcome": "The top is a saddle that was converged on DFT's forces, with a negative curvature along its mode. DFT relaxations from its two sides gave the structures before and after it. Those could stop at 0.05 eV/Å, so either may be a shelf and no true minimum.", "top_above_the_reactants_eV": {"rev-vdW-DF2": 0.93, "r²SCAN+rVV10": 0.88, "optB88-vdW": 1.05, "RPBE": 1.35, "range": "0.47 eV, 45% of their mean size (0.17 eV without RPBE)"}, "reaction_energy_eV": {"rev-vdW-DF2": 0.23, "r²SCAN+rVV10": 0.12, "optB88-vdW": 0.3, "RPBE": 0.34, "range": "0.22 eV, 89% of their mean size (0.18 eV without RPBE)", "signs": "agree"}, "rates": {"about": "By transition-state theory, at kT/h over the highest in free energy of the top and the two sides, with no tunnelling, diffusion or count of equivalent paths. Where two fragments meet, a constant is per site, and is to be multiplied by both coverages. The adsorbate's atoms vibrate harmonically on a rigid slab, with imaginary modes and those under 50 cm⁻¹ raised to that, which understates the entropy of what is loosely bound.", "°C": [200, 300, 400], "forward": {"rev-vdW-DF2_zero_point_change_to_the_top_eV": -0.13, "rev-vdW-DF2_prefactor_over_the_top_at_300_°C_per_s": "2.1e+12", "log10_rate_constant_per_s": {"rev-vdW-DF2": [3.7, 5.2, 6.3], "r²SCAN+rVV10": [4.3, 5.7, 6.8], "optB88-vdW": [2.5, 4.2, 5.5], "RPBE": [-0.8, 1.6, 3.2], "range": [5.1, 4.1, 3.6], "range_without_RPBE": [1.8, 1.5, 1.3]}}, "backward": {"rev-vdW-DF2_zero_point_change_to_the_top_eV": -0.03, "rev-vdW-DF2_prefactor_over_the_top_at_300_°C_per_s": "1.1e+12", "log10_rate_constant_per_s": {"rev-vdW-DF2": [4.9, 6.1, 7.0], "r²SCAN+rVV10": [4.3, 5.7, 6.6], "optB88-vdW": [4.4, 5.7, 6.7], "RPBE": [1.7, 3.5, 4.8], "range": [3.2, 2.6, 2.2], "range_without_RPBE": [0.6, 0.4, 0.4]}}}, "in_rev-vdW-DF2": {"apart": {"TaHCp2*": "Ta to 1 Si and 1 Ta; H to 1 Ta", "TaCp2*": "Ta to 4 Si and 1 Ta; C to 1 Ta; H to 1 Ta", "H*": "H to 1 Si and 1 Ta"}, "along_the_path": {"before": {"eV_against_the_top_on_the_structures_mesh": -0.44, "parting_Ta1–H22_Å": 1.92, "bonded": "Ta to 3 Si and 3 Ta; C to 1 Si (×2); C to 1 Ta; H to 1 Ta"}, "top": {"eV_against_the_top_on_the_structures_mesh": 0.0, "parting_Ta1–H22_Å": 2.82, "bonded": "Ta to 3 Si and 3 Ta; C to 1 Si (×2); C to 1 Ta; H to 1 Ta"}, "after": {"eV_against_the_top_on_the_structures_mesh": -0.03, "parting_Ta1–H22_Å": 3.28, "bonded": "Ta to 3 Si and 3 Ta; C to 1 Si (×2); C to 1 Ta; H to 1 Si and 1 Ta"}}, "at_the_top": {"bonds_to_the_slab_Å": {"Ta1–Si(s)": [2.46, 2.46, 3.03], "Ta1–Ta(s)": [3.21, 3.27, 3.43], "C2–Si(s)": [1.94], "C4–Ta(s)": [2.4], "C10–Si(s)": [1.95], "H22–Ta(s)": [1.88]}, "own_bonds_Å": {"Ta1–C4": 2.42, "C2–C4": 1.56, "Ta1–H5": 1.92, "C4–H5": 1.16, "C4–C6": 1.49, "C6–C8": 1.36, "C2–C10": 1.53, "C8–C10": 1.49, "Ta1–C12": 2.42, "Ta1–C14": 2.38, "C12–C14": 1.43, "Ta1–C16": 2.41, "C14–C16": 1.44, "Ta1–C18": 2.44, "C16–C18": 1.42, "Ta1–C20": 2.44, "C12–C20": 1.43, "C18–C20": 1.43}, "bader_charge_e": -1.24, "bader_charges_e": {"Ta1": 1.26, "C2": -0.56, "C4": -0.43, "C6": -0.06, "C8": -0.07, "C10": -0.55, "C12": -0.14, "C14": -0.17, "C16": -0.15, "C18": -0.13, "C20": -0.15}, "work_function_eV": {"clean": 4.95, "with_it": 4.28}, "d_band_centre_of_the_bonded_atoms_when_clean_eV": 0.61, "largest_move_of_a_slab_atom_Å": 0.41, "wavenumbers_cm-1": "438i 51 63 80 103 121 145 157 187 224 278 290 301 311 333 401 545 580 590 611 679 714 722 760 779 814 819 821 828 851 875 887 898 903 949 975 990 1001 1008 1046 1056 1056 1077 1093 1107 1171 1219 1244 1304 1342 1358 1408 1418 1493 1533 1547 2300 2826 2988 3082 3103 3118 3133 3138 3146 3155", "structure_Å": "Ta1 0.00 0.00 1.12; C2 2.61 2.61 1.49; H3 3.00 2.31 2.49; C4 1.14 2.13 1.30; H5 1.25 1.19 1.97; C6 0.33 3.20 1.93; H7 -0.74 3.14 2.10; C8 1.08 4.32 2.10; H9 0.71 5.29 2.45; C10 2.42 4.13 1.49; H11 3.25 4.72 1.91; C12 -0.44 -1.67 2.81; H13 -0.11 -2.70 2.74; C14 0.29 -0.60 3.40; H15 1.28 -0.66 3.85; C16 -0.55 0.56 3.39; H17 -0.29 1.54 3.79; C18 -1.78 0.21 2.77; H19 -2.63 0.87 2.61; C20 -1.71 -1.16 2.41; H21 -2.50 -1.74 1.93; H22 2.81 0.11 0.95; Si(s) 0.32 -0.33 -1.87; Ta(s) 1.08 2.06 -1.10; Ta(s) -2.02 -1.47 -1.24; Ta(s) 2.61 -0.74 -0.71; Si(s) -1.58 1.13 -0.40; Si(s) 0.30 -2.16 -0.01; Si(s) 3.55 1.67 0.08; Si(s) 2.17 4.67 -0.37"}}, "notes": ["Whatever has over nine atoms other than H is in a wider cell than the rest. Each energy is taken against its own cell's clean slab."], "run_times": ["a search for a fragment's poses with the learned potential PET-MAD (138 atoms): 1,213 s on 16 vCPUs (AMD EPYC).", "a search for a step's saddles with the learned potential PET-MAD, 2 runs (138 atoms): 994 to 1,797 s each on 16 vCPUs (AMD EPYC).", "rev-vdW-DF2 search for a saddle and its ends in our DFT code, with the learned potential PET-MAD choosing the steps, 3 runs (138 atoms): 957 to 4,650 s each on 16 vCPUs (AMD EPYC, Intel Xeon).", "rev-vdW-DF2 relaxation of a slab in our DFT code (116 atoms): 125 s on 16 vCPUs (AMD EPYC).", "rev-vdW-DF2 single point on a slab in our DFT code, with a search for lower electronic states, 3 runs (116 to 138 atoms): 76 to 375 s each on 16 vCPUs (AMD EPYC).", "r²SCAN+rVV10 single point on a slab in our DFT code, with a search for lower electronic states, 2 runs (116 to 138 atoms): 185 to 307 s each on 16 vCPUs (AMD EPYC).", "optB88-vdW single point on a slab in our DFT code, with a search for lower electronic states, 2 runs (116 to 138 atoms): 67 to 77 s each on 16 vCPUs (AMD EPYC).", "RPBE single point on a slab in our DFT code, with a search for lower electronic states, 2 runs (116 to 138 atoms): 66 to 79 s each on 16 vCPUs (AMD EPYC).", "searches for saddles and their ends with a learned potential, and not DFT (138 atoms): 23 s on one shared H100.", "rev-vdW-DF2 force constants of an adsorbate by finite differences in our DFT code, 4 runs (138 atoms): 1,243 to 3,574 s each on 16 vCPUs (AMD EPYC, Intel Xeon)."]}